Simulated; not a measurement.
{"formula": "Tl5SbSe4Cl2", "space_group": "Amm2", "property": "relaxed structure and formation energy", "method": {"name": "r²SCAN+rVV10", "program": "our DFT code"}, "notes": ["The values with spin–orbit coupling rest on a further run, with no atom moved. All the others leave it out. In our tests on six compounds, our DFT code and VASP differed by 0.01 eV per atom on average in the coupling's effect on the formation energy.", "The hull is built from a list of measured and predicted phases of these elements, in the same method. Most of those were relaxed by a learned potential and then loosely by DFT, which in a few left the potential's cell as it was.", "Without spin–orbit coupling, which lowers free atoms of Tl, Pb, Bi and Po, the cohesive energy is too high.", "A label such as Tl1 counts that element's sites, in the structure's order.", "Our list of phases has no other structure of this formula, so none was compared.", "Without spin–orbit coupling, a narrow gap in r²SCAN+rVV10 of a compound of Sb, Te, Hg or Tl can be too wide as well as too narrow."], "caution": "Some of these results are doubtful; see the notes after them.", "values": {"formation_energy_eV_per_atom": -0.6, "energy_above_hull_meV_per_atom": 58, "cohesive_energy_eV_per_atom": 2.93, "band_gap_eV": 1.06, "gap_is_direct": true, "least_direct_gap_eV": 1.06, "density_g_per_cm3": 6.62, "volume_Å3_per_atom": 31.97, "magnetic_order": "none", "formation_energy_with_spin_orbit_eV_per_atom": -0.536, "band_gap_with_spin_orbit_eV": 0.97, "least_direct_gap_with_spin_orbit_eV": 0.97, "dimensions_of_bonding": 3, "is_polar": true, "nearest_neighbours_Å": {"Sb–Se": 2.48, "Tl–Cl": 3.17}, "neighbours": {"Tl1": "4 Cl (2 at 3.17 and 2 at 3.28 Å) and 2 Se at 3.19 Å", "Tl2": "2 Cl at 3.21 and 3.22 Å, 4 Se at 3.24 to 3.55 Å and 1 Tl at 3.62 Å", "Sb": "4 Se (2 at 2.48 and 2 at 2.49 Å) [SbSe₄ tetrahedron, angles 107 to 114°]", "Se1": "1 Sb at 2.49 Å and 5 Tl (1 at 3.19, 2 at 3.30 and 2 at 3.55 Å)", "Se2": "1 Sb at 2.48 Å and 4 Tl (2 at 3.24 and 2 at 3.29 Å)", "Cl": "6 Tl at 3.17 to 3.28 Å"}, "lowest_mixture_of_other_formulas": [{"formula": "TlCl", "space_group": "Pm-3m", "share_of_atoms": 0.333, "formation_energy_eV_per_atom": -1.214, "structure_is_from": "the Materials Project"}, {"formula": "TlSe", "space_group": "I4/mcm", "share_of_atoms": 0.333, "formation_energy_eV_per_atom": -0.371, "structure_is_from": "the Materials Project"}, {"formula": "TlSbSe2", "space_group": "P2_1/m", "share_of_atoms": 0.333, "formation_energy_eV_per_atom": -0.389, "structure_is_from": "the Materials Project"}], "energy_above_that_mixture_meV_per_atom": 58}, "structure": {"cell": {"a": 9.803, "b": 9.907, "c": 7.901}, "sites": [["Tl", "2a", 0, 0, 0], ["Tl", "8f", 0.2478, 0.1828, 0.4256], ["Sb", "2b", 0.5, 0, -0.0202], ["Se", "4c", 0.287, 0, 0.8084], ["Se", "4e", 0.5, 0.209, 0.1522], ["Cl", "4d", 0, 0.2822, 0.1879]], "relaxed_in": "r²SCAN+rVV10", "before_relaxation": {"source": "a calculated one from the Alexandria database", "space_group": "Amm2", "cell": {"a": 10.151, "b": 10.284, "c": 8.127}, "sites": [["Tl", "2a", 0, 0, 0], ["Tl", "8f", 0.2505, 0.193, 0.5004], ["Sb", "2b", 0.5, 0, 0.0497], ["Se", "4c", 0.295, 0, 0.8733], ["Se", "4e", 0.5, 0.2031, 0.2209], ["Cl", "4d", 0, 0.2301, 0.2405]]}}, "notes_on_the_results": {"notes": ["DFT reaches this structure both by itself and after a learned potential has taken the relaxation's first steps. No distortion of lower symmetry was looked for, except any that an order of spins or orbitals brings, so the crystal may be unstable against one.", "The crystal's relaxation moved far from the starting structure.", "Through its 2 Se and 4 Cl, Tl1 shares faces with 4 Tl, edges with 4 Tl, and corners with 8 Tl (Tl–Cl–Tl 90 to 159°) and 2 Sb. Through its 4 Se and 2 Cl, Tl2 shares faces with 3 Tl, edges with 3 Tl and 1 Sb, and corners with 9 Tl (Tl–Se/Cl–Tl 61 to 168°) and 2 Sb. Through its 4 Se, Sb shares edges with 4 Tl, and corners with 10 Tl.", "The formation energy is relative to hcp Tl, rhombohedral Sb, trigonal Se and Cl₂ molecules.", "No moments survive from a start with parallel spins.", "The band gap is direct, at the zone-boundary point k = (0, 1, 0). Here k is in the reciprocal axes of the conventional cell."], "on_the_method": {"known_error": "On compounds with a large volume per atom in our tests, it missed measured formation enthalpies by 0.06 eV per atom and volumes by 1.7% on average. Its competing phases and elements may have used any of our builds. Put on one zero, their energies agreed within 0.13 meV per atom in nine of ten, but about one magnetic run in fifty ended in another state."}}, "run_times": {"relaxation_and_ground_state": ["The learned potential PET-MAD, first guess at the structure, which DFT may not use (12 atoms): 9 s on 4 vCPUs (AMD EPYC).", "Our DFT code, r²SCAN+rVV10 single point, 3 runs (12 atoms): from 8 s (18 k-points) to 33 s (32 k-points, spin-polarised) on 4 vCPUs (Intel Xeon), summing to 73 s.", "Our DFT code, r²SCAN+rVV10 relaxation, 4 runs (12 atoms): from 10 s (32 k-points, 4 steps) to 39 s (32 k-points, 8 steps) on 16 vCPUs (Intel Xeon), summing to 78 s.", "Our DFT code, r²SCAN+rVV10 single point with band energies (12 atoms, 32 k-points, bands at 54 k-points): 19 s on 16 vCPUs (Intel Xeon).", "Our DFT code, r²SCAN+rVV10 single point with band energies (12 atoms, 32 k-points, bands at 14 k-points): 23 s on 4 vCPUs (Intel Xeon).", "Our DFT code, r²SCAN+rVV10+SOC single point with band energies (12 atoms, 18 k-points, bands at 9 k-points): 23 s on 16 vCPUs (Intel Xeon).", "Together these used 39 vCPU-minutes."]}}